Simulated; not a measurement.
{"formula": "PbS", "space_group": "Fm-3m", "property": "a dopant's or impurity's charge states, levels and formation energy", "of": {"defect": "Pd on Pb's site"}, "series": ["Guests on Pb's site in PbS (Fm-3m)", "Pd on Pb's site in different crystals"], "results": {"r²SCAN+rVV10": {"method": {"name": "r²SCAN+rVV10 supercell at one k-point, searched from several starting structures in PBEsol, corrected for its size, and set against HSE06's band edges, with the energies of the states that are stable or nearly so from a larger supercell of 128 atoms at four k-points", "program": "VASP 6.6.1 for the supercells and the alignment of the band edges, and our DFT code for the host's permittivities, gap in HSE06 and competing phases, with our own scripts for the search, the relaxations and the size correction", "known_error": "As it's run here, against 33 measured levels of 4d and 5d metals on a site (21 in Si or Ge), this method was 0.18 eV off on average, or 14% of the gap (35% at worst), and mostly too high, where guessing mid-gap is 26% off. Any that it didn't find in the gap (5) count as at its edge. That passed our mark. For impurities of all sorts it missed our pass mark in Ge, since it lacked over a fifth of the levels and it often mistook the change from one guest to another: 29 levels were 24% of the gap off on average, and mostly too high. The tests of the method as it's run here weren't blind: the calculation, and our rules for which values count, were refined after results on those cases had been seen, though nothing was fitted to them. Formation energies were checked only for 8 interstitial 3d metals in Si, and were 0.43 eV (16%) from measured ones on average, and mostly too low.", "formation_energies": "They are VASP's, all lowered by 0.04 eV, which is our DFT code's difference from it on single points at a charge of −2, each with its own elements. That is because VASP's PAW files here are lighter."}, "values": {"host_band_gap_in_HSE06_eV": 0.8, "stable_charges": [0, -2], "transition_levels": [{"charges": "0/-2", "above_valence_band_eV": 0.3, "below_conduction_band_eV": 0.51}], "formation_energy_with_fermi_level_at_valence_band_top_eV": {"+2": 2.5, "0": 1.51, "-1": 1.98, "-2": 2.11}, "formation_energy_with_fermi_level_in_mid_gap_eV": 1.3, "growth_for_these_energies": {"favours_the_defect": "most", "chemical_potentials_from_elements_at_0_K_eV": {"Pd": -0.25, "Pb": -0.64}, "in_equilibrium_with": ["solid PdS from the Materials Project"]}, "capture_of_a_carrier": {"charge_before": -1, "captures": "hole", "zero_phonon_line_eV": 0.46, "relaxation_energy_eV": null, "mean_phonon_energy_meV": null, "huang_rhys_factor": null, "classical_barrier_to_nonradiative_capture_eV": null, "emission_peak_if_radiative_eV": null, "emission_width_at_300_K_eV": null}}, "bader_charges": {"method": "Bader's partition of r²SCAN+rVV10's density in our DFT code, on VASP's structures and spins, in units of e. They are usually much smaller than formal charges.", "by_the_cell's_charge": {"0": {"guest": 0.44, "atom_that_it_replaces": 1.06, "nearest_neighbours": [{"element": "S", "count": 4, "mean_charge": -0.9, "in_the_perfect_crystal": -1.06}]}, "−2": {"guest": -0.02, "atom_that_it_replaces": 1.06, "nearest_neighbours": [{"element": "Pb", "count": 1, "mean_charge": 0.98, "in_the_perfect_crystal": 1.06}, {"element": "S", "count": 3, "mean_charge": -1.0, "in_the_perfect_crystal": -1.06}]}}}, "second_code": {"method": "Our DFT code repeated the stable states in r²SCAN+rVV10 as single points on VASP's structures and spins, with its own PAW files and its own energies of the elements. It then searched each for a lower electronic state, with the spin free and the atoms held. The structures, the band edges, any change in a larger supercell and any hydrogen-like estimate are taken from the first calculation, so those aren't checked.", "levels_above_valence_band": {"(0/−2)": {"VASP_eV": 0.3, "dft_eV": 0.28, "difference_as_percent_of_the_gap": -2.0}}, "formation_energy_from_the_elements_in_mid_gap": {"VASP_eV": 1.74, "dft_eV": 1.7, "difference_as_percent": -2.4}, "search_by_charge": {"0": "It found no state more than 0.05 eV lower.", "−2": "It found no state more than 0.05 eV lower."}}, "g0w0": {"method": "Our DFT code ran G₀W₀ from r²SCAN, without spin–orbit coupling, on the host's own cell, with a k-mesh of 4×4×4, and on the defect's closed shells, with the supercell's 54 sites and one k-point. A closed shell's quasiparticle gives the level with the atoms held, and our own code corrects that for the cell's size, taking its charge as a point. VASP's energy of the relaxation that follows is added where an electron leaves, and subtracted where one arrives. A level that takes several electrons at once is the mean of its steps. These levels weren't converged in the cell's size or checked against measurements, and a d or f level can depend strongly on the functional from which G₀W₀ starts.", "host's_gap_eV": 0.96, "levels": {"(0/−2)": {"r²SCAN+rVV10's_level_as_percent_of_HSE06's_gap": 37, "G₀W₀'s_level_above_its_valence_band_eV": 0.39, "as_percent_of_its_gap": 40, "steps": [{"from_charge": 0, "to_charge": -1, "G₀W₀'s_level_with_the_atoms_held_eV": 0.94, "r²SCAN+rVV10's_relaxation_energy_eV": 0.52, "change_in_a_larger_supercell_eV": 0.18}, {"from_charge": -2, "to_charge": -1, "G₀W₀'s_level_with_the_atoms_held_eV": -0.13, "r²SCAN+rVV10's_relaxation_energy_eV": 0.31}]}}}}, "HSE06": {"method": {"name": "HSE06 supercell at one k-point, with the atoms relaxed from where r²SCAN+rVV10 left them after a search in PBEsol, and corrected for its size, with r²SCAN+rVV10's changes of energy in a larger supercell of 128 atoms at four k-points", "program": "Our DFT code, after the semilocal runs in VASP 6.6.1, with our own scripts for the search, the relaxations and the size correction", "known_error": "As it's run here, against 33 measured levels of 4d and 5d metals on a site (21 in Si or Ge), this method was 0.12 eV off on average, or 10% of the gap (32% at worst), and mostly too high, where guessing mid-gap is 26% off. Any that it didn't find in the gap (6) count as at its edge. That passed our mark. For impurities of all sorts it missed our pass mark in Ge, since it lacked over a fifth of the levels and it often mistook the change from one guest to another: 30 levels were 24% of the gap off on average, and mostly too high. The tests of the method as it's run here weren't blind: the calculation, and our rules for which values count, were refined after results on those cases had been seen, though nothing was fitted to them."}, "values": {"host_band_gap_eV": 0.8, "stable_charges": [0, -2], "further_charges_may_be_stable": true, "transition_levels": [{"charges": "0/-2", "above_valence_band_eV": 0.27, "below_conduction_band_eV": 0.54}]}, "second_code": {"method": "For a random sample, VASP repeated this study in HSE06 with its own PAW files, from the same structures of r²SCAN's, which it relaxed. It shares the host's gap, the step from the supercell's k-point to the valence-band top, the permittivity and r²SCAN's changes in a larger supercell. It tried only the spins that r²SCAN had, and made no search for a lower state.", "levels_above_valence_band": {"(0/−2)": {"dft_eV": 0.27, "VASP_eV": 0.28, "difference_as_percent_of_the_gap": 1.1}}, "formation_energy_from_the_elements_in_mid_gap": {"dft_eV": 1.1, "VASP_eV": 1.15, "difference_as_percent": 4.3}}}, "DD-RSH-CAM": {"method": {"name": "DD-RSH-CAM supercell at one k-point, with the atoms relaxed from where r²SCAN+rVV10 left them after a search in PBEsol, and corrected for its size, with r²SCAN+rVV10's changes of energy in a larger supercell of 128 atoms at four k-points", "program": "Our DFT code, after the semilocal runs in VASP 6.6.1, with our own scripts for the search, the relaxations and the size correction", "known_error": "As it's run here, against 31 measured levels of 4d and 5d metals on a site (21 in Si or Ge), this method was 0.17 eV off on average, or 13% of the gap (32% at worst), and mostly too high, where guessing mid-gap is 25% off. Any that it didn't find in the gap (6) count as at its edge. That passed our mark. It gave no value for 2 more. For impurities of all sorts it missed our pass mark in Ge, since it lacked over a fifth of the levels and it often mistook the change from one guest to another: 30 levels were 23% of the gap off on average, and mostly too high. The tests of the method as it's run here weren't blind: the calculation, and our rules for which values count, were refined after results on those cases had been seen, though nothing was fitted to them."}, "values": {"host_band_gap_eV": 0.59, "stable_charges": [0, -2], "further_charges_may_be_stable": true, "transition_levels": [{"charges": "0/-2", "above_valence_band_eV": 0.18, "below_conduction_band_eV": 0.41}]}, "second_code": {"method": "For a random sample, VASP repeated this study in DD-RSH-CAM with its own PAW files, from the same structures of r²SCAN's, which it relaxed. It shares the host's gap, the step from the supercell's k-point to the valence-band top, the permittivity and r²SCAN's changes in a larger supercell. It tried only the spins that r²SCAN had, and made no search for a lower state.", "levels_above_valence_band": {"(0/−2)": {"dft_eV": 0.18, "VASP_eV": 0.17, "difference_as_percent_of_the_gap": -1.4}}}}}, "agreement": "The functionals r²SCAN+rVV10, HSE06 and DD-RSH-CAM agree that this defect can turn negative (an acceptor level), and that it is stable at a charge of 0 and −2. A level counts here however deep it is, and needn't dope the crystal. Further charges may be stable in HSE06 and DD-RSH-CAM. The one level that can be compared is (0/−2): r²SCAN+rVV10, HSE06 and DD-RSH-CAM put it 38%, 34% and 31% of the way up their gaps, and differ by 7% of the gap. These results aren't independent: the hybrids start from r²SCAN+rVV10's structures and spins, or from each other's, and try no other charge, and r²SCAN+rVV10 takes HSE06's band edges.", "formation_energy_from_the_elements_in_mid_gap": {"about": "The guest comes from its element at 0 K, and any atom that it replaces returns to its own, so no compound limits their chemical potentials. The Fermi level is in the middle of HSE06's gap, and each method has its own lowest charge there. The elements have r²SCAN's structures and magnetic orders in each method, but for weak moments and moves worth under 0.05 eV, and any change that r²SCAN found in a larger supercell is added in each. Unless it's noted otherwise, the r²SCAN and rev-vdW-DF2 values are VASP's, shifted by our DFT code's difference from it on single points in r²SCAN. The HSE06 value comes from the same code and supercells as its levels, with no dispersion forces. The rev-vdW-DF2 value comes from single points in VASP on r²SCAN's structures and spins, at each charge within 0.5 eV of the lowest in r²SCAN. HSE06's and rev-vdW-DF2's formation energies haven't been checked against measurements. HSE06's value rests on elemental Pd, and a hybrid is poorly suited to a metal with partly filled d bands.", "r²SCAN+rVV10": {"program": "VASP, shifted towards our DFT code", "charge": -2, "energy_eV": 1.7}, "HSE06": {"program": "our DFT code", "charge": -2, "energy_eV": 1.1, "by_charge_with_fermi_level_at_valence_band_top_eV": {"0": 1.37, "−2": 1.91}}, "rev-vdW-DF2": {"program": "VASP, shifted towards our DFT code", "charge": -2, "energy_eV": 1.49}, "agreement": {"on_the_sign": "they agree", "spread_eV": 0.6, "spread_as_percent_of_the_mean_size": 42}}, "explaining_quantities": {"about": "These are for the first supercell, and the charges that came out stable, except those whose energy is only an estimate. Each functional relaxes from the last one's structure, and stops once it's predicted to gain under 8 meV more (16 in r²SCAN, after its first step), so distances may be a few hundredths of an Å off its own minimum, or still the last one's. One k-point can split bonds that should be equal, by as much as 6% for a soft centre in a narrow gap, and so a splitting of that size doesn't show a real distortion. A guest's move off its site may be false too. Orbitals are Kohn–Sham ones at the supercell's one k-point, which misses the band edges, and count from that functional's own valence-band top with no correction for the cell's charge, so they aren't transition levels. The nearest atoms needn't all be bonded.", "host_band_edges_on_r²SCAN+rVV10's_structure_with_the_mean_potentials_aligned": {"r²SCAN+rVV10": {"valence_band_top_eV": 0.0, "conduction_band_bottom_eV": 0.6}, "HSE06": {"valence_band_top_eV": -0.15, "conduction_band_bottom_eV": 0.66}}, "host_static_permittivity_in_r²SCAN_principal_values": [217.1, 217.1, 217.1], "r²SCAN+rVV10": {"moments_and_shares": "within VASP's atomic spheres", "nearest_atoms_of_the_replaced_atom_Å": {"S": [2.97, 2.97, 2.97, 2.97, 2.97, 2.97]}, "by_charge": {"0": {"nearest_atoms_Å": {"S": [2.44, 2.45, 2.45, 2.45, 3.16, 3.17]}, "guest_off_its_site_Å": 0.0, "largest_move_of_a_host_atom_Å": 0.53, "the_cell's_moment_μB": 0, "highest_filled_orbital": {"eV": -0.25, "percent_on_the_guest": 5}, "lowest_empty_orbital": {"eV": 0.48, "percent_on_the_guest": 48}}, "-2": {"nearest_atoms_Å": {"S": [2.42, 2.43, 2.56], "Pb": [2.91, 3.08, 3.13]}, "guest_off_its_site_Å": 1.46, "largest_move_of_a_host_atom_Å": 0.18, "the_cell's_moment_μB": 0, "highest_filled_orbital": {"eV": -0.23, "percent_on_the_guest": 46}, "lowest_empty_orbital": {"eV": 0.96, "percent_on_the_guest": 5}}}}, "HSE06": {"moments_and_shares": "Hirshfeld's and Voronoi's, in our DFT code", "nearest_atoms_of_the_replaced_atom_Å": {"S": [2.97, 2.97, 2.97, 2.97, 2.97, 2.97]}, "by_charge": {"0": {"nearest_atoms_Å": {"S": [2.43, 2.43, 2.44, 2.44, 3.18, 3.18]}, "guest_off_its_site_Å": 0.01, "largest_move_of_a_host_atom_Å": 0.54, "the_cell's_moment_μB": 0, "highest_filled_orbital": {"eV": -0.33, "percent_on_the_guest": 2}, "lowest_empty_orbital": {"eV": 0.98, "percent_on_the_guest": 27}}, "-2": {"nearest_atoms_Å": {"S": [2.42, 2.43, 2.58], "Pb": [2.87, 3.05, 3.11]}, "guest_off_its_site_Å": 1.48, "largest_move_of_a_host_atom_Å": 0.16, "the_cell's_moment_μB": 0, "highest_filled_orbital": {"eV": -0.36, "percent_on_the_guest": 6}, "lowest_empty_orbital": {"eV": 1.19, "percent_on_the_guest": 2}}}}, "DD-RSH-CAM": {"moments_and_shares": "Hirshfeld's and Voronoi's, in our DFT code", "nearest_atoms_of_the_replaced_atom_Å": {"S": [2.97, 2.97, 2.97, 2.97, 2.97, 2.97]}, "by_charge": {"0": {"nearest_atoms_Å": {"S": [2.44, 2.44, 2.44, 2.44, 3.17, 3.17]}, "guest_off_its_site_Å": 0.01, "largest_move_of_a_host_atom_Å": 0.54, "the_cell's_moment_μB": 0, "highest_filled_orbital": {"eV": -0.37, "percent_on_the_guest": 1}, "lowest_empty_orbital": {"eV": 0.85, "percent_on_the_guest": 26}}, "-2": {"nearest_atoms_Å": {"S": [2.42, 2.44, 2.6], "Pb": [2.88, 3.07, 3.13]}, "guest_off_its_site_Å": 1.47, "largest_move_of_a_host_atom_Å": 0.16, "the_cell's_moment_μB": 0, "highest_filled_orbital": {"eV": -0.4, "percent_on_the_guest": 2}, "lowest_empty_orbital": {"eV": 1.0, "percent_on_the_guest": 2}}}}}, "structure": {"host": {"relaxed_in": "r²SCAN+rVV10", "relaxed_by": "our DFT code", "cell": {"a": 5.942}, "sites": [["Pb", "4a", 0, 0, 0], ["S", "4b", 0.5, 0.5, 0.5]], "starting_structure": "a measured one from the Crystallography Open Database"}, "defect_in_r²SCAN+rVV10": {"supercell_vectors_Å": [[8.913, 0.0, -8.913], [0.0, 8.913, -8.913], [8.913, 8.913, 0.0]], "the_16_nearest_atoms_from_the_guest_by_charge_Å": {"0": [["S", 0.03, 0.0, 2.44], ["S", -2.45, 0.0, -0.02], ["S", 2.45, 0.0, 0.01], ["S", -0.01, 0.0, -2.45], ["S", 0.0, 3.16, 0.0], ["S", -0.01, -3.17, 0.0], ["Pb", -2.9, 0.0, -2.89], ["Pb", 2.92, 0.0, 2.91], ["Pb", -2.89, -2.95, 0.01], ["Pb", -2.89, 2.95, 0.01], ["Pb", 0.01, -2.96, -2.89], ["Pb", 0.01, 2.97, -2.89], ["Pb", 2.91, -2.95, 0.01], ["Pb", 0.01, -2.96, 2.91], ["Pb", 0.01, 2.96, 2.91], ["Pb", 2.91, 2.96, 0.01]], "-2": [["S", -2.1, -0.73, -0.95], ["S", 0.97, -0.72, 2.11], ["S", 0.93, 2.2, -0.92], ["Pb", -1.98, -0.67, 2.02], ["Pb", -1.98, 2.2, -0.84], ["Pb", 0.89, 2.2, 2.04], ["S", -2.14, 2.33, 2.13], ["S", 0.92, -3.81, -0.92], ["S", 0.93, -0.72, -3.97], ["S", 3.99, -0.72, -0.91], ["Pb", -1.97, -3.64, -0.86], ["Pb", 0.92, -3.63, 2.03], ["Pb", -2.0, -0.69, -3.83], ["Pb", 3.86, -0.7, 2.03], ["Pb", 0.92, 2.21, -3.81], ["Pb", 3.86, 2.21, -0.88]]}}}, "notes": {"on all the methods": ["Charges from +2 to −2 were calculated, in a supercell of 54 atoms whose images lie 12.6 Å apart. There, at one mean-value k-point, away from Γ, VASP relaxed 58 defect structures with PBEsol, and then, with r²SCAN+rVV10, the best at each charge that the defect held. A relaxation stops, often at its first step in the second functional, once it is predicted to gain under 4 meV more in the first or 8 meV in the second (16 after its first step), and that gain is counted. One that runs out of steps may have up to 50 meV left. The size correction (after Kumagai and Oba) uses a static permittivity of over 200. Of the structures in PBEsol, 36 began from random distortions, at charges of 0, −1 and −2, and one of these came to no usable end. Where PBEsol left other forms near the best there, the lowest few were relaxed in r²SCAN+rVV10 too. Last, five in PBEsol began from the best structure of a nearby charge. That stage found no clearly lower state that is counted. Since the first supercell's size can decide between close structures, four more of them, at charges of −1 and −2, were relaxed in r²SCAN+rVV10 in a larger one too. No clearly lower state came of that.", "An electron that might trap itself beside it wasn't sought.", "Only the nearest neighbours are listed, so longer bonds may be left out.", "Every value leaves out spin–orbit coupling, which in r²SCAN+rVV10 narrows the host's gap by 0.48 eV (82%).", "The host was relaxed with its symmetry kept. On a coarser k-mesh that both codes took, VASP's gap with the supercell's PAW files differs from our DFT code's in HSE06 by +0.011 eV (+1.4%), and in DD-RSH-CAM by +0.051 eV (+8.7%). The conduction-band bottom is set by our DFT code's gap, so depths below it from VASP's cells would change by as much against VASP's own.", "DD-RSH-CAM's share of exact exchange comes from the electronic permittivity in r²SCAN, and wasn't made self-consistent. Fitted to the screening in the random-phase approximation on r²SCAN's bands, its inverse range is 1.22 Å⁻¹.", "Spin–orbit coupling closes the host's gap in r²SCAN, or nearly does, and may invert its bands, so that gap's change may understate how far the edges move.", "The search can still miss a lower structure. In 91 settled defects of a random sample, twelve further random starting structures at each charge that they held lowered the least energy at some Fermi level by over 0.1 eV in 11, in r²SCAN's first supercell. The median of those falls was 0.4 eV (17% of the gap), and the largest 1.9 eV. Counting unstable charges too, 27 of 424 states fell by over 0.1 eV. This record's values include no such further random structures.", "To scale any error here, 0.1 eV is 12% of this crystal's gap in HSE06. The tests and other runs of ours that the methods' notes cite mostly used earlier builds of the programs."], "on r²SCAN+rVV10": ["Aligned by the mean electrostatic potential, HSE06's valence-band top lies 0.15 eV below r²SCAN+rVV10's, and its conduction-band bottom 0.06 eV above r²SCAN+rVV10's, whose gap is 0.60 eV with the supercell's settings. Unless it is said below, a deep level stays put while those edges move, so its depth changes by that edge's shift.", "With r²SCAN+rVV10, VASP also relaxed the states that are stable or nearly so in a larger supercell, of 128 atoms whose images lie 16.8 Å apart, and corrected them likewise. That changed their energies by +0.01 eV at 0, +0.18 eV at −1 and +0.18 eV at −2. In that cell they and the perfect crystal were last relaxed with four k-points in place of one, which by itself changed their energies by up to 0.04 eV. The results include those changes, while the structures and the relaxation that follows a capture are the first cell's. Any other charge takes the change of the nearest one that was repeated. Counting from the valence-band top, the first cell alone gave (0/−2) at 0.21 eV. A still larger cell might move the formation energy by up to as much again, either way.", "The level (0/−2) takes more than one electron at once (negative U), and there the charge −1 lies 0.17 eV higher. No positive state was found to be stable in the gap (though the crossing (+2/0) lies only 0.50 eV inside the valence band).", "At a charge of 0, it has 6 S at 2.44 to 3.17 Å, where Pb had 6 S at 2.97 Å. At a charge of −2, it has 3 S at 2.42 to 2.56 Å and 1 Pb at 2.91 Å, where Pb had 6 S at 2.97 Å (of which 3 S are now 4.02 to 4.16 Å away), and lies 1.5 Å off the site.", "At a charge of −1 the defect can capture a hole from the valence-band top, which frees 0.46 eV. The atoms then move, by 16.5 amu^½ Å in mass-weighted distance. Any error in HSE06's gap passes into these energies. This capture is at the level (0/−1), 0.46 eV above the valence-band top and 0.34 eV below the conduction-band bottom. That isn't among the levels above, since the state at a charge of −1 misses being stable by 0.17 eV where it comes nearest. In that state, with one unpaired electron and 57% of the atoms' spin on one Pd, it has 3 S at 2.37 to 2.47 Å, where Pb had 6 S at 2.97 Å (of which 3 S are now 3.88 to 4.17 Å away), and lies 1.4 Å off the site. With the atoms held, the captured hole's level lies near its band as the supercell's own run has that, which needn't be at the edge from which these energies count. So it may be mixed with that band's states, which would weaken the forces, and the relaxation energy, the phonons' energy, the Huang–Rhys factor, the barrier and any emission aren't settled. This isn't the light of a transition within Pd's own d or f shells, which wasn't calculated. In our tests of an earlier version of this method in GaN, emission peaks were 0.15 to 0.9 eV too low, or 4 to 26% of its gap. This capture's relaxation rests on one k-point in the first supercell, and has no usable check on more. ", "Where Pd has a partly filled d or f shell, its levels are less sure, since r²SCAN misplaces such a shell.", "The chemical potentials rest on energies at 0 K in r²SCAN+rVV10, by our DFT code, of the elements, the host and any competing phases, each relaxed within its symmetry and searched for lower magnetic states in small cells. Those phases were picked from lists of known and predicted crystals by earlier calculations and learned potentials' estimates, so one may have been missed. Unmeasured cells that seem to be only the host with a little of the guest weren't counted.", "The formation energy depends only on the difference between the two chemical potentials, and other pairs may give the same."], "on HSE06": ["Our DFT code then relaxed the perfect cell and four of the defect's structures in HSE06, on the same lattice but without dispersion forces. The perfect cell's atoms hardly moved. The valence-band top is the perfect cell's highest level, moved by HSE06's step from its k-point to the true top, and the gap of 0.8 eV is HSE06's by our DFT code.", "At each structure's end our DFT code searched for a lower electronic state, with the net spin free. The atoms were held in that search, so it can miss a state that is lower only once they have moved. For the states that count it found none more than 0.03 eV lower.", "With r²SCAN+rVV10, VASP also relaxed the states that are stable or nearly so in a larger supercell, of 128 atoms whose images lie 16.8 Å apart, and corrected them likewise. That changed their energies by +0.01 eV at 0, +0.18 eV at −1 and +0.18 eV at −2. In that cell they and the perfect crystal were last relaxed with four k-points in place of one, which by itself changed their energies by up to 0.04 eV. HSE06 wasn't run in that cell, and its energies at those charges are given the same changes. Any other charge takes the change of the nearest one that was repeated.", "As the Fermi level rises through the gap, the defect's charge goes from 0 to −2. (0/−2) lies 0.27 eV above the valence-band top and 0.54 eV below the conduction-band bottom. It takes more than one electron at once, but there the charge −1 lies 0.09 eV higher, so near that a negative U isn't shown. No positive state was found to be stable in the gap (though the crossing (+2/0) lies only 0.38 eV inside the valence band).", "Counting from the valence-band top, the study from r²SCAN+rVV10's energies, in the same gap, has (0/−2) at 0.30 eV.", "At a charge of 0, it has 4 S at 2.44 Å, where Pb had 6 S at 2.97 Å (of which 2 S are now 3.18 Å away). At a charge of −2, it has 3 S at 2.42 to 2.58 Å and 1 Pb at 2.87 Å, where Pb had 6 S at 2.97 Å (of which 3 S are now 4.07 to 4.21 Å away), and lies 1.5 Å off the site.", "At a charge of +2 it can rearrange, but the best such structure that was found misses being stable by 0.76 eV where it comes nearest: it has 4 S at 2.33 to 2.43 Å, where Pb had 6 S at 2.97 Å (of which 2 S are now 3.26 Å away), and lies 0.7 Å off the site, and 2 S atoms have moved 1.3 Å towards the defect's site, and two S have formed a bond of 2.03 Å.", "The defect's own relaxation in HSE06 gained 0.04 eV at +2, 0.02 eV at 0, 0.03 eV at −1 and 0.02 eV at −2.", "The following capture's numbers are only for information, and aren't settled, since one of its two states isn't counted as stable. At a charge of 0 the defect can capture an electron from the conduction-band bottom, which frees 0.44 eV. The atoms then move, by 16.4 amu^½ Å in mass-weighted distance, and give 0.71 eV to phonons, which is more than that, so it gives off no light. Of that relaxation, 0.11 eV is the correction for the cell's size, mostly for the ions' polarisation beyond it. The motion and its forces are only those within the cell. Any error in HSE06's gap passes into these energies. So this capture's relaxation probably includes a step from one well to another, which one pair of parabolas doesn't describe, and no phonon energy, Huang–Rhys factor, barrier or width is given. This capture is at the level (0/−1), 0.36 eV above the valence-band top and 0.44 eV below the conduction-band bottom. That isn't among the levels above, since the state at a charge of −1 misses being stable by 0.09 eV where it comes nearest. In that state, with one unpaired electron and 54% of the atoms' spin on one Pd, it has 3 S at 2.38 to 2.47 Å, where Pb had 6 S at 2.97 Å (of which 3 S are now 3.87 to 4.16 Å away), and lies 1.3 Å off the site.", "Where Pd has a partly filled d or f shell, its levels are less sure, since its starting structures and spins come from semilocal functionals, and a hybrid too can misplace such a shell."], "on DD-RSH-CAM": ["Our DFT code then relaxed the perfect cell and four of the defect's structures in DD-RSH-CAM, on the same lattice but without dispersion forces. The perfect cell's atoms hardly moved. The valence-band top is the perfect cell's highest level, moved by DD-RSH-CAM's step from its k-point to the true top, and the gap of 0.6 eV is DD-RSH-CAM's by our DFT code. DD-RSH-CAM's share of exact exchange falls from 100% at short range to 7% at long range, which is the inverse of the crystal's electronic permittivity, and is half way between at 0.4 Å.", "At each structure's end our DFT code searched for a lower electronic state, with the net spin free. The atoms were held in that search, so it can miss a state that is lower only once they have moved. For the states that count it found none more than 0.03 eV lower.", "With r²SCAN+rVV10, VASP also relaxed the states that are stable or nearly so in a larger supercell, of 128 atoms whose images lie 16.8 Å apart, and corrected them likewise. That changed their energies by +0.01 eV at 0, +0.18 eV at −1 and +0.18 eV at −2. In that cell they and the perfect crystal were last relaxed with four k-points in place of one, which by itself changed their energies by up to 0.04 eV. DD-RSH-CAM wasn't run in that cell, and its energies at those charges are given the same changes. Any other charge takes the change of the nearest one that was repeated.", "As the Fermi level rises through the gap, the defect's charge goes from 0 to −2. (0/−2) lies 0.18 eV above the valence-band top and 0.41 eV below the conduction-band bottom. It takes more than one electron at once, but there the charge −1 lies 0.01 eV higher, so near that a negative U isn't shown. No positive state was found to be stable in the gap.", "Counting from the valence-band top, the study from r²SCAN+rVV10's energies, in HSE06's gap of 0.8 eV, has (0/−2) at 0.30 eV. That puts (0/−2) 0.51 eV below HSE06's conduction-band bottom.", "At a charge of 0, it has 4 S at 2.44 Å, where Pb had 6 S at 2.97 Å (of which 2 S are now 3.17 Å away). At a charge of −2, it has 3 S at 2.42 to 2.60 Å and 1 Pb at 2.88 Å, where Pb had 6 S at 2.97 Å (of which 3 S are now 4.06 to 4.20 Å away), and lies 1.5 Å off the site.", "The defect's own relaxation in DD-RSH-CAM gained 0.03 eV at +2, 0.01 eV at 0, 0.04 eV at −1 and 0.02 eV at −2.", "The following capture's numbers are only for information, and aren't settled, since one of its two states isn't counted as stable. At a charge of 0 the defect can capture an electron from the conduction-band bottom, which frees 0.40 eV. The atoms then move, by 15.5 amu^½ Å in mass-weighted distance, and give 0.62 eV to phonons, which is more than that, so it gives off no light. Of that relaxation, 0.11 eV is the correction for the cell's size, mostly for the ions' polarisation beyond it. The motion and its forces are only those within the cell. Any error in DD-RSH-CAM's gap passes into these energies. So this capture's relaxation probably includes a step from one well to another, which one pair of parabolas doesn't describe, and no phonon energy, Huang–Rhys factor, barrier or width is given. This capture is at the level (0/−1), 0.19 eV above the valence-band top and 0.40 eV below the conduction-band bottom. That isn't among the levels above, since the state at a charge of −1 misses being stable by 0.01 eV where it comes nearest. In that state, with one unpaired electron and 64% of the atoms' spin on one Pd, it has 3 S at 2.41 to 2.50 Å, where Pb had 6 S at 2.97 Å (of which 3 S are now 3.79 to 4.09 Å away), and lies 1.3 Å off the site.", "Where Pd has a partly filled d or f shell, its levels are less sure, since its starting structures and spins come from semilocal functionals, and a hybrid too can misplace such a shell."]}, "run_times": ["HSE06 single point, with a search for lower states, in our DFT code, 2 runs (54 atoms): 372 to 403 s each on 8 vCPUs (Intel Xeon).", "HSE06 relaxation, with a search for lower states, in our DFT code, 6 runs (54 atoms): 96 to 916 s each on 8 vCPUs (AMD EPYC, Intel Xeon).", "HSE06 band edges of the host in our DFT code (2 atoms): 17 s on 16 vCPUs (AMD EPYC).", "DD-RSH-CAM single point, with a search for lower states, in our DFT code, 2 runs (54 atoms): 337 to 445 s each on 8 vCPUs (Intel Xeon).", "DD-RSH-CAM relaxation, with a search for lower states, in our DFT code, 6 runs (54 atoms): 187 to 2,482 s each on 8 vCPUs (AMD EPYC, Intel Xeon).", "DD-RSH-CAM band edges of the host in our DFT code (2 atoms): 12 s on 16 vCPUs (Intel Xeon).", "HSE06 single point of a reference in our DFT code, 2 runs (1 atoms): 12 to 21 s each on 8 vCPUs (AMD EPYC).", "r²SCAN+rVV10 single point, with a search for lower states, in our DFT code, 3 runs (54 atoms): 39 to 178 s each on 8 vCPUs (AMD EPYC, Intel Xeon).", "r²SCAN+rVV10 single point of a reference in our DFT code, 2 runs (1 atoms): 3 to 4 s each on 8 vCPUs (AMD EPYC, Intel Xeon).", "G₀W₀ of the host in our DFT code (2 atoms): 10 s on 16 vCPUs (AMD EPYC).", "G₀W₀ of a doped supercell in our DFT code, 2 runs (54 atoms): 80 to 137 s each on 16 vCPUs (AMD EPYC, Intel Xeon)."]}